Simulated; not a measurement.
{"step": "Ru(CO)4* → Ru(CO)3* + CO*", "covered_by": "C2H5*, 4 in the cell, or 3.7 a nm²", "face": "RuAl(100)", "about": "Part of a network of reactions for the thermal atomic layer deposition of RuAl on itself. The slab was cut from the crystal at rev-vdW-DF2's lattice (a = 2.993 Å), and is 8.8 Å thick, with its lowest 57% of atoms held and Al outermost. In rev-vdW-DF2 it had the lowest surface energy of 8 endings of 5 low-index faces that aren't polar, each in its smallest cell, at chemical potentials midway between those of the film's equilibria with its two neighbouring solids. In rev-vdW-DF2's tests of this slab with Cl, CO and an adatom, a finer k-mesh than the energies' moved an energy of adsorption by up to 0.02 eV (0.9%), a wider cell (where the site was the same) by 0.02 eV (0.9%), and more held layers by 0.02 eV (1.2%), where the percentages are of those energies' mean size.", "method": "Plane-wave PAW DFT in our DFT code. rev-vdW-DF2 made the structures and vibrations, from starts that learned potentials proposed, and r²SCAN+rVV10, optB88-vdW and RPBE are single points on those structures. optB88-vdW is close kin to rev-vdW-DF2, so their agreement shows little. RPBE has no dispersion, so it binds large fragments too weakly, to the slab and to each other. A star marks what is adsorbed. Energies are electronic, with no zero-point energy unless they say so. PET-MAD ran with D3 dispersion. The slab is Al48Ru36, with its lowest 48 atoms held, in a cell of 1.07 nm² by 27.5 Å, with a dipole correction. Its k-mesh is 2×2 shifted for structures and 3×3 for energies, which are extrapolated from a Gaussian smearing of 0.2 eV. Each energy had a search for lower electronic states. rev-vdW-DF2's also tested for a magnet, and the other methods have spin only where it found one. In a bond or a structure the slab's atoms are marked (s) and the layer's (l), and z is from the slab's highest atom under the layer alone. Atoms count as bonded within 1.22 times the sum of their covalent radii plus 0.1 Å, and hollows of different stacking aren't told apart. Wavenumbers are with the slab held still, so by the reduced mass the stretch of a bond to one of its atoms is too low, by up to about half where that atom is much the lighter. The layer is held still too, so the stretch of a heavy atom's bond to one of its light atoms can be several times too low. The layer's copies are spectators, and whatever the equation names is added to them. Every structure has that same count, which stay whole on the slab but are arranged anew, and its energy is taken against the layer alone, as its own search arranged it, which needn't be the lowest way. What is added can squeeze the spectators into the rest of a small cell, which can cost more than on a wide face at this coverage. Only a metal atom that is added, bare or in a complex, may bond to spectators, and not if one of its ligands is their like. Any other bond to one counts as another species, and so as another step. Whether such a layer would form, or last at a process's temperature, isn't tested here. Each reactant and product is at its lowest found, in a cell of its own with the whole layer. But Ru(CO)4* was sought by landing the free molecule, so a lower form may lie behind a barrier. A path may pass through such a form, and the values still count from the given one.", "the_layer_alone_in_rev-vdW-DF2": {"copies_by_their_bonds": {"C to 1 Al": 4}}, "search": "The learned potential PET-MAD began 18 scans and 40 guesses with the bonds half made, tried tops in 64 further arrangements of the spectators, and refined the lowest. DFT tried 3 of its lowest paths, and a lower one may exist. Moves between sites, of the spectators too, are taken to be faster than the step.", "known_errors": ["Against 15 barriers of small molecules on Ru, Rh, Ir and NiAl, derived from measurements (three are those of functionals that match molecular beams, one of them RPBE), the mean absolute error was 0.41 eV (46% of the mean size) in rev-vdW-DF2, 0.50 (55%) in r²SCAN+rVV10, 0.35 (39%) in optB88-vdW and 0.16 (18%) in RPBE. On average rev-vdW-DF2 put the 7 from the gas 0.56 eV (77%) too low, the 5 splittings on the surface 0.29 eV (31%) too low and the 3 recombinations 0.28 eV (22%) too high. In rev-vdW-DF2, 29 differences between them of over 0.2 eV (0.87 on average) were 58% off, and 86% had the right sign. So rev-vdW-DF2 missed our pass mark (0.2 eV and 25%, with differences under 50% off and 85% right in sign). RPBE met it. Trends between faces are barely tested. No measured case had a halogen, a precursor or a large ligand, or was on Mo or a silicide.", "In all 26 whole reactions that were checked against tabulated enthalpies (of metal halides, carbonyls and RuO₄), all four methods put the way from the gaseous precursor to the film too far uphill, by a mean 1.6 to 1.9 eV a molecule (47% to 57% of the mean size). Their spread doesn't show this error, and how it's shared among the steps is unknown.", "That check is of clean faces. Among spectators only two values were checked, water's binding among O on Ru and CO's barrier to burning among O on Rh (with 0.44 of a layer, against the measured 0.5), and the mean absolute error was 0.18 eV (20% of the mean size) in rev-vdW-DF2, 0.33 (37%) in r²SCAN+rVV10, 0.18 (21%) in optB88-vdW and 0.27 (30%) in RPBE. These are too few for a pass.", "A lower arrangement may exist. A fragment that is no step's reactant has seldom had such a start.", "Of 161 random states and tops on covered faces, a search twice as long from another seed found one lower by over 0.1 eV for 29 (18%), by 1.12 eV at most, and only a higher one for 25. It found one for 1 of the 2 that had none.", "In 14 random cases with no spin in the narrower cells, VASP's r²SCAN+rVV10 gave the saddles' heights over their two ends within 0.008 eV of this program's on average (1.0% of their mean size), and 0.04 eV at worst."], "outcome": "The top is a saddle that was converged on DFT's forces, with a negative curvature along its mode. DFT relaxations from its two sides gave the structures before and after it. Those could stop at 0.05 eV/Å, so either may be a shelf and no true minimum.", "top_above_the_reactants_eV": {"covered": {"rev-vdW-DF2": 0.08, "r²SCAN+rVV10": 0.09, "optB88-vdW": 0.11, "RPBE": 0.11, "range": "0.03 eV, of values near zero (0.03 eV without RPBE)"}, "clean": {"rev-vdW-DF2": 0.03, "r²SCAN+rVV10": 0.0, "optB88-vdW": 0.03, "RPBE": 0.03}}, "top_above_the_free_molecule_eV": {"covered": {"rev-vdW-DF2": -2.25, "r²SCAN+rVV10": -2.62, "optB88-vdW": -2.21, "RPBE": 0.0, "range": "2.62 eV, 148% of their mean size (0.41 eV without RPBE)", "signs": "too near zero to tell"}, "clean": {"rev-vdW-DF2": -3.05, "r²SCAN+rVV10": -3.14, "optB88-vdW": -3.07, "RPBE": -1.94}}, "rise_of_the_top_from_the_clean_face_eV": {"rev-vdW-DF2": 0.8, "r²SCAN+rVV10": 0.52, "optB88-vdW": 0.87, "RPBE": 1.94, "range": "1.42 eV, 138% of their mean size (0.35 eV without RPBE)", "signs": "agree"}, "entrance": "PET-MAD pressed the molecule through the layer onto the slab and lifted it off in several ways, and DFT relaxed only the highest point of the lowest one or two, with the height of its centre held and springs that keep its bonds from stretching far, which can raise it. A point whose layer then moved by over 0.8 Å is passed over, so the easiest way in may be lower. It lay 4.7 Å from the slab, and at -0.25 eV against the free molecule in rev-vdW-DF2. So no clear barrier over the gas was seen, but the potential may hide one further in. The layer moved by up to 0.5 Å in that relaxation, so a point further in may lie higher.", "rates": {"about": "By transition-state theory, at kT/h over the highest in free energy of the top and the two sides, with no tunnelling, diffusion or count of equivalent paths. Where two fragments meet, a constant is per site, and is to be multiplied by both coverages. The adsorbate's atoms vibrate harmonically on a rigid slab, with imaginary modes and those under 50 cm⁻¹ raised to that, which understates the entropy of what is loosely bound. They leave out the layer's own vibrations and the entropy of its arrangements. The products apart have no energy here, so no rise to them is counted.", "°C": [200, 300, 400], "forward": {"rev-vdW-DF2_zero_point_change_to_the_top_eV": -0.02, "rev-vdW-DF2_prefactor_over_the_top_at_300_°C_per_s": "2.5e+12", "log10_rate_constant_per_s": {"rev-vdW-DF2": [11.7, 11.8, 11.9], "r²SCAN+rVV10": [11.7, 11.8, 11.9], "optB88-vdW": [11.4, 11.6, 11.7], "RPBE": [11.4, 11.6, 11.7], "range": [0.3, 0.2, 0.2], "range_without_RPBE": [0.3, 0.2, 0.2]}}, "from_the_gas": {"about": "Of an ideal gas that is trapped at every collision, and then either leaves or takes this step, on 15 sites a nm². It assumes a free way to where the path begins, which may be a ready hole in the layer, so the real chance may be orders of magnitude lower.", "collisions_per_site_and_s_at_10_Pa": [5500.0, 5000.0, 4600.0], "log10_chance_per_collision_if_the_way_in_is_free": {"rev-vdW-DF2": [0.0, 0.0, 0.0], "r²SCAN+rVV10": [0.0, 0.0, 0.0], "optB88-vdW": [0.0, 0.0, 0.0], "RPBE": [-7.4, -7.3, -7.2], "range": [7.4, 7.3, 7.2], "range_without_RPBE": [0.0, 0.0, 0.0]}}}, "in_rev-vdW-DF2": {"apart": {"Ru(CO)4*": "Ru to 3 Al; C to 3 Al and 1 Ru; O to 1 Al"}, "along_the_path": {"before": {"eV_against_the_top_on_the_structures_mesh": -0.1, "parting_Ru1–C4_Å": 2.27, "bonded": "Ru to 4 Al and 1 Ru; C to 3 Al and 1 Ru; O to 1 Al"}, "top": {"eV_against_the_top_on_the_structures_mesh": 0.0, "parting_Ru1–C4_Å": 2.76, "bonded": "Ru to 4 Al and 1 Ru; C to 2 Al and 1 Ru; O to 1 Al"}, "after": {"eV_against_the_top_on_the_structures_mesh": -0.17, "parting_Ru1–C4_Å": 3.38, "bonded": "Ru to 4 Al and 1 Ru; C to 3 Al and 1 Ru; O to 1 Al; C to 1 Al"}}, "at_the_top": {"bonds_to_the_slab_Å": {"Ru1–Al(s)": [2.6, 2.63, 2.83, 2.87], "Ru1–Ru(s)": [3.06], "C4–Ru(s)": [1.93], "C4–Al(s)": [2.18, 2.24], "O5–Al(s)": [1.96]}, "own_bonds_Å": {"Ru1–C2": 1.91, "C2–O3": 1.16, "C4–O5": 1.27, "Ru1–C6": 1.92, "C6–O7": 1.16, "Ru1–C8": 1.9, "C8–O9": 1.16}, "bader_charge_e": -2.47, "bader_charges_e": {"Ru1": -0.3, "C2": 0.9, "O3": -1.1, "C4": 0.0, "O5": -1.25, "C6": 0.73, "O7": -1.11, "C8": 0.78, "O9": -1.12}, "work_function_eV": {"the_layer_alone": 4.12, "with_it": 4.84}, "wavenumbers_cm-1": "55i 69 78 83 98 106 118 125 151 222 252 311 336 348 379 398 448 461 475 493 499 514 550 1315 1911 1931 1983", "to_the_nearest_spectators_Å": ["O9–H(l) 2.38", "O5–H(l) 2.49", "O5–C(l) 2.93"], "structure_Å": "Ru1 0.00 0.00 1.46; C2 -0.04 -1.48 2.66; O3 0.03 -2.29 3.49; C4 1.96 -1.69 0.51; O5 2.31 -2.55 1.37; C6 1.44 0.93 2.32; O7 2.16 1.48 3.05; C8 -1.46 0.86 2.32; O9 -2.24 1.28 3.07; Ru(s) -0.18 0.20 -1.59; Al(s) -0.60 2.23 -0.24; Al(s) -2.25 -0.21 -0.25; Al(s) -0.06 -1.95 -0.27; Al(s) 1.87 0.79 -0.21; Ru(s) 2.26 -1.45 -1.38; Al(s) 2.78 -3.65 -0.19; H(l) -4.18 2.65 3.10; H(l) 3.38 -4.34 2.74; C(l) 4.52 -0.73 1.98"}}, "doubts": ["Some of these results are doubtful; see the notes after them."], "notes_on_the_results": {"doubts": ["On PET-MAD 7 of 56 starts of Ru(CO)4* broke up, so it may split where it reaches the slab, as most of those starts put it in a ready hole in the layer. Its state is only the lowest that stayed whole.", "On PET-MAD 12 of 112 starts of Ru(CO)4* on the clean face broke up, so it may split as it lands. Its state is only the lowest that stayed whole."]}, "run_times": ["a search for a fragment's layers with the learned potential PET-MAD (168 atoms): 5,379 s on 16 vCPUs (AMD EPYC).", "anneals by molecular dynamics, and relaxations with a learned potential, and not DFT (112 atoms): 123 s on one shared H100.", "relaxations with a learned potential, and not DFT (112 atoms): 1 s on one shared H100.", "rev-vdW-DF2 relaxation of a slab in our DFT code, 5 runs (112 atoms): 76 to 376 s each on 16 vCPUs (AMD EPYC, Intel Xeon).", "rev-vdW-DF2 single point on a slab in our DFT code, with a search for lower electronic states, 3 runs (112 to 121 atoms): 54 to 1,432 s each on 16 vCPUs (AMD EPYC, Intel Xeon).", "a search for a fragment's poses with the learned potential PET-MAD (93 atoms): 1,359 s on 16 vCPUs (AMD EPYC).", "a search for a step's saddles with the learned potential PET-MAD, 2 runs (93 to 121 atoms): 1,143 to 2,086 s each on 16 vCPUs (AMD EPYC, Intel Xeon).", "a search for a fragment's poses among spectators with the learned potential PET-MAD (121 atoms): 1,587 s on 16 vCPUs (AMD EPYC).", "rev-vdW-DF2 search for a saddle and its ends in our DFT code, with the learned potential PET-MAD choosing the steps (121 atoms): 1,294 s on 16 vCPUs (Intel Xeon).", "r²SCAN+rVV10 single point on a slab in our DFT code, with a search for lower electronic states, 2 runs (112 to 121 atoms): 216 to 301 s each on 16 vCPUs (AMD EPYC, Intel Xeon).", "optB88-vdW single point on a slab in our DFT code, with a search for lower electronic states, 2 runs (112 to 121 atoms): 67 to 107 s each on 16 vCPUs (AMD EPYC, Intel Xeon).", "RPBE single point on a slab in our DFT code, with a search for lower electronic states, 2 runs (112 to 121 atoms): 40 to 84 s each on 16 vCPUs (AMD EPYC, Intel Xeon).", "rev-vdW-DF2 force constants of an adsorbate by finite differences in our DFT code, 2 runs (121 atoms): 546 to 1,030 s each on 16 vCPUs (Intel Xeon)."]}